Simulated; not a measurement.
{"formula": "RbSnBr2Cl", "space_group": "I4/mcm", "property": "Bader charges", "method": {"name": "r²SCAN+rVV10, with Bader's analysis of the density", "program": "our DFT code", "known_error": "In our tests on over 100 crystals, our DFT code's and VASP's mean charges of an element differed by 0.01 e in the median, and by about 0.3 e at most, in perchlorates, where our DFT code's match a calculation with all the electrons."}, "notes": ["A Bader charge is not an oxidation state: in a salt it's usually smaller, and in an alloy it also counts how the atoms share the space.", "Our own script averages the atoms' charges, and gives any maximum of the density on a bond between two like atoms of a non-metal or metalloid to those atoms.", "The values leave out spin–orbit coupling.", "The remaining notes are on the crystal's structure and ground state.", "The gap of a halide in r²SCAN+rVV10 is typically 25 to 35% too narrow, by our tests.", "With spin–orbit coupling a gap in r²SCAN+rVV10 is usually too narrow, so it needn't be nearer the real one than the gap without."], "structure": {"cell": {"a": 8, "c": 11.123}, "sites": [["Rb", "4b", 0, 0.5, 0.25], ["Sn", "4c", 0, 0, 0], ["Br", "8h", 0.1866, 0.6866, 0], ["Cl", "4a", 0, 0, 0.25]], "relaxed_in": "r²SCAN+rVV10", "starting_structure": "a calculated one, made by putting other elements into a structure from the Materials Project or the Crystallography Open Database and relaxing it with the learned potential PET-OMat"}, "values": {"mean_charges_e": {"Rb": 0.89, "Sn": 1.24, "Br": -0.69, "Cl": -0.75}, "mean_basin_volumes_Å3": {"Rb": 32.3, "Sn": 22.0, "Br": 41.5, "Cl": 37.7}}, "ground_state": {"method": "r²SCAN+rVV10", "program": "our DFT code", "energy_above_hull_meV_per_atom": 57, "magnetic_order": "none"}, "run_times": {"this_property": ["Our DFT code, r²SCAN+rVV10 single point with Bader charges (10 atoms, 5×5×5 k-mesh): 30 s on 4 vCPUs (Intel Xeon)."]}}